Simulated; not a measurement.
{"formula": "C7H8Br3N", "space_group": "P2_1/c", "property": "band gap", "method": {"name": "HSE06, without phonons or spin–orbit coupling, but for the values that name the coupling", "program": "dft", "known_error": ""}, "notes": ["Coordinates of k are in the reciprocal axes of the conventional cell."], "values": {"band_gap_eV": 3.38, "gap_type": "indirect", "valence_top_at": "Γ", "conduction_bottom_at": "zone-boundary point k = (0.5, 0, 0)", "least_direct_gap_eV": 3.45, "least_direct_gap_at": "zone-boundary point k = (0.5, 0, 0)", "band_gap_with_spin_orbit_eV": 3.29}, "structure": {"cell": {"a": 7.406, "b": 14.937, "c": 8.618, "beta": 98.84}, "sites": [["C", "4e", 0.0046, 0.1769, 0.3296], ["C", "4e", 0.1061, 0.609, 0.2412], ["C", "4e", 0.1998, 0.166, 0.3933], ["C", "4e", 0.2473, 0.7224, 0.7016], ["C", "4e", 0.2906, 0.6258, 0.2897], ["C", "4e", 0.3048, 0.6285, 0.6846], ["C", "4e", 0.3619, 0.7105, 0.2703], ["H", "4e", 0.0177, 0.1911, 0.8971], ["H", "4e", 0.0478, 0.5439, 0.2577], ["H", "4e", 0.2115, 0.5902, 0.5997], ["H", "4e", 0.2618, 0.1119, 0.3359], ["H", "4e", 0.2755, 0.2284, 0.3941], ["H", "4e", 0.3792, 0.573, 0.3441], ["H", "4e", 0.445, 0.623, 0.6618], ["H", "4e", 0.5048, 0.725, 0.3108], ["N", "4e", 0.0701, 0.742, 0.6531], ["Br", "4e", 0.2145, 0.1318, 0.6176], ["Br", "4e", 0.2317, 0.0945, 0.9929], ["Br", "4e", 0.3006, 0.5683, 0.8875]], "relaxed_in": "r²SCAN+rVV10", "starting_structure": "a measured one from the Crystallography Open Database"}, "ground_state": {"method": "r²SCAN+rVV10", "program": "dft", "energy_above_hull_meV_per_atom": 160, "band_gap_eV": 2.59, "magnetic_order": "none"}, "notes_on_the_results": {"notes": ["The gap with spin–orbit coupling is HSE06's, less the 0.09 eV that the coupling takes from the gap in r²SCAN on this structure."]}, "run_times": {"this_property": ["HSE06 single point with band energies (76 atoms, 6 k-points, bands at 7 k-points): 35 s on 32 vCPUs (Intel Xeon).", "r²SCAN single point, 2 runs (76 atoms): 14 s (12 k-points) and 39 s (40 k-points) on 16 vCPUs (Intel Xeon).", "r²SCAN single point with band energies, 2 runs (76 atoms, 12 k-points): 31 s (bands at 29 k-points) and 38 s (bands at 49 k-points) on 16 vCPUs (Intel Xeon).", "r²SCAN+SOC single point with band energies (76 atoms, 12 k-points, with a search for the band edges over many further k-points): 52 s on 16 vCPUs (Intel Xeon).", "Together these used 65 vCPU-minutes.", "Of these, the runs added for a study of the band edges with spin–orbit coupling (methods run: r²SCAN, r²SCAN+SOC) used 46 vCPU-minutes.", "A calculation may also rest on runs that weren't added for it."]}}